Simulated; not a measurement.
{"formula": "Fe3Co5", "space_group": "C2", "property": "electric field gradients and quadrupole couplings", "method": {"name": "r²SCAN", "program": "dft", "known_error": "In our tests on 74 crystals, none a known magnet or with a U, 83 quadrupole couplings lay typically 10% from the measured ones, but small ones can be far off, and in four salts with nearly degenerate d orbitals Fe's Mössbauer splittings were mostly 1.6 to 3 times too large."}, "notes": ["The gradients are for atoms at rest. Vzz is the tensor's principal value of largest size. A coupling is the size of eQVzz/h, for the isotope's tabulated quadrupole moment Q (Stone, IAEA, INDC(NDS)-0833, 2021). A site's number counts its element's sites in the structure's order.", "The gradients are those of the magnetic state, whose order, uneven filling of the orbitals or slight distortion can give a site a gradient or an asymmetry that the structure's symmetry forbids. Where it makes a site's atoms differ, the largest is given. An NQR line leaves out the hyperfine field of that order, which would split it.", "The remaining notes are on the crystal's structure and ground state.", "r²SCAN puts the magnetic metals Cr, Fe and Co too low in energy beside many of their compounds, so one that has been made can seem unstable, most of all where that element is among its competing phases.", "r²SCAN can give a metal moments that are too large, or that the real one lacks, and can choose the wrong order."], "caution": "Some of these results are doubtful; see the notes after them.", "values": {"sites": {"Fe1": {"Vzz_1e21_V_per_m2": -1.52, "asymmetry": 0.29}, "Fe2": {"Vzz_1e21_V_per_m2": 1.29, "asymmetry": 0.81}, "Co1": {"Vzz_1e21_V_per_m2": 1.2, "asymmetry": 0.72, "Vzz_axis": "at 14° to its shortest bond (to Co)", "isotope": "59Co", "quadrupole_coupling_size_MHz": 12.2, "highest_NQR_line_MHz": 2.47}, "Co2": {"Vzz_1e21_V_per_m2": 1.16, "asymmetry": 0.49, "Vzz_axis": "at 89° to its shortest bond (to Fe)", "isotope": "59Co", "quadrupole_coupling_size_MHz": 11.7, "highest_NQR_line_MHz": 2.45}, "Co3": {"Vzz_1e21_V_per_m2": 1.33, "asymmetry": 0.65, "Vzz_axis": "towards a neighbouring Co", "isotope": "59Co", "quadrupole_coupling_size_MHz": 13.5, "highest_NQR_line_MHz": 2.76}, "Co4": {"Vzz_1e21_V_per_m2": 1.61, "asymmetry": 0.49, "Vzz_axis": "at 55° to its shortest bond (to Fe)", "isotope": "59Co", "quadrupole_coupling_size_MHz": 16.3, "highest_NQR_line_MHz": 3.41}}}, "structure": {"cell": {"a": 4.896, "b": 8.007, "c": 4.896, "beta": 109.57}, "sites": [["Fe", "2a", 0, 0, 0], ["Fe", "4c", 0.2501, 0.2553, 0.2519], ["Co", "2a", 0, 0.5046, 0], ["Co", "2b", 0, 0.5062, 0.5], ["Co", "2b", 0, 1.0032, 0.5], ["Co", "4c", 0.2512, 0.7539, 0.2495]], "relaxed_in": "r²SCAN", "starting_structure": "a calculated one from the Alexandria database"}, "ground_state": {"method": "r²SCAN", "program": "dft", "energy_above_hull_meV_per_atom": 33, "magnetic_order": "ferromagnetic"}, "notes_on_the_results": {"notes": ["By Löwdin's projections, Co1's d orbitals hold 7.73 electrons, and dxy + dx²−y² − (dxz + dyz)/2 − dz² is +0.04, with z along the axis of Vzz; Co3's d orbitals hold 7.73 electrons, and dxy + dx²−y² − (dxz + dyz)/2 − dz² is +0.05, with z along the axis of Vzz; Co4's d orbitals hold 7.75 electrons, and dxy + dx²−y² − (dxz + dyz)/2 − dz² is +0.05, with z along the axis of Vzz. These counts move charge from anions to cations, so they compare only between sites with like neighbours, and to about 0.03 electron. A positive imbalance makes Vzz more positive, but uneven p orbitals, which aren't counted, often outweigh it.", "At Fe1 and Fe2, a coarser mesh of k-points may change the gradient by up to a quarter, or by 0.04 × 10²¹ V/m² where it is small.", "Where the asymmetry is near 1, Vzz's sign and axis say little.", "The remaining notes are on the crystal's structure and ground state.", "Another structure of this formula, one from Alexandria in space group Cmmm, lies 18 meV per atom below the crystal."]}, "run_times": {"this_property": ["r²SCAN single point with electric field gradients, 2 runs (8 atoms, spin-polarised): 6.0 min (2,048 k-points) and 10 min (4,500 k-points) on 16 vCPUs (Intel Xeon).", "r²SCAN single point (8 atoms, 1,000 k-points, spin-polarised): 2.9 min on 16 vCPUs (Intel Xeon).", "Together these used 5.1 vCPU-hours."]}}